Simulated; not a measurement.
{"formula": "LaOs2Si2", "space_group": "I4/mmm", "property": "phonon-limited electrical resistivity", "method": {"name": "Harmonic phonons and their coupling to the electrons by linear response in r²SCAN, without spin–orbit coupling, and then the Boltzmann equation, whose result our own script scales to the converged plasma energy", "program": "dft", "known_error": "In our tests it gave 0.35 to 1.6 times the measured resistivities of 37 compounds, and typically 0.85 times."}, "notes": ["The mesh of phonons stands for a supercell 12 Å wide. The electrons' smearing of 0.4 eV, with which the phonons were calculated, can hide a weak charge-density wave. For the sums over the Fermi surface, the phonons and their coupling were interpolated onto a much denser mesh.", "The resistivity that is given without an axis is the inverse of the conductivity's mean over directions, the mean free path is a mean too, and the plasma energy a root mean square.", "Spin–orbit coupling is left out, which may matter with Os.", "In our tests on 20 superconductors, λ in r²SCAN was typically 1.5 times the value inferred from experiment."], "caution": "Some of these results are doubtful; see the notes after them.", "values": {"resistivity_300K_microohm_cm": 19, "resistivity_by_axis_300K_microohm_cm": {"a": 28, "c": 11}, "resistivity_rise_300K_percent_per_K": 0.37, "resistivity_77K_microohm_cm": 3.0, "resistivity_of_8nm_wire_along_best_of_three_axes_300K_microohm_cm": 22, "current_weighted_mean_free_path_300K_nm": 9.0, "drude_lifetime_300K_fs": 15, "electronic_thermal_conductivity_by_wiedemann_franz_300K_W_per_m_K": 39, "plasma_energy_eV": 4.2, "plasma_energy_by_axis_eV": {"a": 3.4, "c": 5.5}, "root_mean_square_fermi_speed_1e6_m_per_s": 0.55, "states_of_both_spins_at_fermi_level_per_eV_per_atom": 0.4, "electron_phonon_coupling_lambda": 0.26, "transport_electron_phonon_coupling": 0.29, "phonon_energy_below_which_half_of_the_transport_coupling_lies_meV": 14, "phonon_energy_below_which_half_of_the_resistivity_at_77K_lies_meV": 13}, "structure": {"cell": {"a": 4.234, "c": 10.019}, "sites": [["La", "2a", 0, 0, 0], ["Os", "4d", 0, 0.5, 0.25], ["Si", "4e", 0, 0, 0.3612]], "relaxed_in": "r²SCAN", "starting_structure": "a calculated one from the Materials Project"}, "ground_state": {"method": "r²SCAN", "program": "dft", "energy_above_hull_meV_per_atom": 0, "magnetic_order": "none"}, "notes_on_the_results": {"notes": ["The density of states is averaged over much less than 0.1 eV, and a mean over that range differs from it.", "In μΩ cm, the resistivity is 1207 times the transport coupling, λ_tr, over the square of the plasma energy in eV, times 0.94 for how fully 300 K excites the phonons, and times 1.02 for the rest: the current favours the states that scatter least, and the bands change within kT of the Fermi level. The rise with temperature and the value at 77 K are by Ziman's formula, which at 77 K lay 10 to 80% above the full Boltzmann equation in our tests.", "The wire is a square one along c, the best of three directions at right angles, whose walls scatter every electron diffusely. Wires in other directions may differ: in our two tests on cubic metals, they gave up to 7% more in NiAl, and about twice as much in ReO₃.", "The mean free path isn't scaled to the converged plasma energy, and its convergence with the mesh for the Fermi surface wasn't checked. With an eighth of the points on the mesh for the Fermi surface, the resistivity comes out within 1%, and the wire's differs by under 1%. The full mesh's density of states is within 3% of the converged one. The phonons' own mesh wasn't refined. At q = (0.5, 0, 0.5) in the reciprocal axes of the cell that is given, where a distortion would double the primitive cell, the phonons are merely interpolated, so an instability there could be missed."]}, "run_times": {"this_property": ["r²SCAN single point, 2 runs (5 atoms): 6 s (128 k-points) and 11 s (972 k-points) on 4 vCPUs (Intel Xeon).", "r²SCAN relaxation (5 atoms, 400 k-points, 3 steps): 11 s on 4 vCPUs (Intel Xeon).", "r²SCAN DFPT electron–phonon coupling with its ground state, Boltzmann resistivity and Eliashberg equations (5 atoms, 432 k-points, 16-point q-mesh, 8,192-point fine k- and q-mesh): 47 min on 16 vCPUs (Intel Xeon).", "Together these used 13 vCPU-hours."]}}